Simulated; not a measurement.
{"formula": "Ba6PtZn", "space_group": "P-31c", "property": "magnetic ground state among collinear orders", "method": {"name": "r²SCAN", "program": "dft", "known_error": "On metals with no moment on V to Ni or in an f shell in our tests, it told rightly whether a magnet has a net moment or is an antiferromagnet in 4 of 7, gave moments to 7 of 18 that have no magnetic order, and made weak magnets' moments several times too large. Its competing phases and elements may have used any of our builds. Put on one zero, their energies agreed within 0.13 meV per atom in nine of ten, but about one magnetic run in fifty ended in another state."}, "notes": ["The moments are spins alone, and a site's is that within a sphere whose radius is about 0.4 of its atom's shortest bond.", "The values with spin–orbit coupling rest on a further run, with no atom moved and the spins started along c. All the others leave it out.", "The polarisation is averaged over about 0.1 eV.", "r²SCAN can give a metal moments that are too large, or that the real one lacks, and can choose the wrong order."], "caution": "Some of these results are doubtful; see the notes after them.", "structure": {"cell": {"a": 8.004, "c": 15.318}, "sites": [["Ba", "12i", 0.0027, 0.3199, 0.6202], ["Pt", "2b", 0, 0, 0], ["Zn", "2c", "1/3", "2/3", 0.25]], "relaxed_in": "r²SCAN", "starting_structure": "a calculated one from the Alexandria database"}, "values": {"magnetic_order": "ferromagnetic", "kind_of_order_is_decided_in_this_method": false, "net_moment_μB_per_formula_unit": 0.19, "magnetisation_T": 0.005, "site_moments_μB": {"Zn": 0.07}, "spin_polarisation_at_fermi_level_percent": 10, "with_spin_orbit": {"net_spin_moment_μB_per_formula_unit": 0.27}, "without_it_on_the_same_k_points": {"net_spin_moment_μB_per_formula_unit": 0.26}, "list_of_orders": [{"order": "parallel spins", "energy_meV_per_magnetic_atom": 0}, {"order": "no moments", "energy_meV_per_magnetic_atom": 67}]}, "ground_state": {"method": "r²SCAN", "program": "dft", "energy_above_hull_meV_per_atom": 40}, "notes_on_the_results": {"notes": ["By their coarse meshes of k-points, the list's energies can be several meV off.", "The magnetic order is undecided, since no order with opposed spins was tried. The values are for parallel spins.", "This is the lowest state found from two collinear starts. The list's distances and energies, per Zn, are from rougher runs with fewer k-points, on the structure relaxed from parallel spins. With the two compared states relaxed and with the full k-points, the best other state lies 76 meV per Zn higher.", "Its states at the Fermi level have no value with spin–orbit coupling, since the ground state and the further runs with it and without it don't all have the same net moment, which may or may not be the coupling's doing."]}}